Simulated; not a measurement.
{"property": "capture of carriers at a defect's level", "host": "α-quartz SiO₂", "formula": "SiO2", "space_group": "P3_221", "defect": "N on a site of O next to an interstitial Na", "symbol": "N_O–Na_i", "level": "(+1/0)", "series": ["Capture at the levels of N_O–Na_i in α-quartz SiO₂", "Capture at the (+1/0) level of N_O in α-quartz SiO₂, alone and with a neighbouring defect", "Capture at the (+1/0) level of Na_i in α-quartz SiO₂, alone and with a neighbouring defect"], "method": "Every value is calculated by DFT, and not measured, in our plane-wave PAW DFT code. Each is under its method's name: the screened hybrid HSE06; DD-r²SCAN, which is r²SCAN with a share of 1/ε∞ = 0.417 of unscreened exact exchange; the middle-range hybrid HISS; or plain r²SCAN, whose gap is too narrow. The cell has 144 sites, on r²SCAN's lattice, with one mean-value k-point and smooth cutoffs centred on 510 eV (HSE06 and HISS) and 540 eV (DD-r²SCAN and r²SCAN). Each charge's start came from a search of many sites, shapes and spins in r²SCAN and HSE06, on an earlier build. HSE06 relaxed those starts. To find two states that a downhill path joins, one charge's structure is then given the other charge and relaxed. Each method relaxed both states at those spins, and followed each along the line through the minima, with closed shells kept unpolarised. Lower electronic states were searched for at both minima's structures, and not at the other points. The points take a looser SCF tolerance than the default, which moved a test's energy by under 0.2 meV. Where the carrier leaves its orbital on the defect, the difference of the two curves is extended as a straight line. Levels have Kumagai and Oba's correction (Phys. Rev. B 89, 195205), and count from that method's own band edges. The ions beyond the cell are added, as a second vibration that a point charge displaces, to the relaxation energies, Huang–Rhys factors, light, barriers and cross-sections. Cross-sections follow Alkauskas, Yan and Van de Walle (Phys. Rev. B 90, 075202), on each method's anharmonic curves. All take HSE06's electron–phonon coupling with the bands within 26 meV of the edge, uncorrected for the cell's charge, and a point charge's Sommerfeld factor at HSE06's harmonic mean mass. That analysis is by our own code. There is no spin–orbit coupling, dispersion term, vibrational entropy or narrowing of the gap by vibrations.", "lab_check": {"result": "This kind missed most of the marks that were set before it was compared with measurements. Only its levels passed. The figures are HSE06's, mostly for Si, Ge and GaN, and no gate oxide or silicon nitride was checked.", "levels": "Passed in HSE06 and DD-r²SCAN, and missed in the other two. 55 of 57 were found, and missed by 0.13 eV on average (10% of the gap), and by up to 0.67. DD-r²SCAN's missed by 0.13, HISS's by 0.18 and r²SCAN's by 0.28. Differences within a host missed by 0.14 eV, which is 90% of their mean size, though those over 0.2 eV had the right sign in 93% of pairs. The only three in oxides (Ga₂O₃ and ZnO) were all about 0.4 eV too shallow (34 to 71% of their depth). HSE06's gaps of GaN and AlN are 8% too narrow, and the other hybrids' 5 to 16% too wide. Oxides' gaps may be further off.", "relaxation_energies": "Missed. 20 were too large by 0.17 eV on average (53% of the measured mean), as an offset and not a factor, and the other hybrids' were larger still. In GaN about 0.07 eV of that comes from how the measured ones are defined. Changes within a host were good to 28%, and those over 0.1 eV had the right sign in 96% of pairs. Ten phonon energies were 37% too low, largely as they leave out the ions beyond the cell.", "light": "Missed. All 16 energies were too low, by 0.45 eV on average (17%; DD-r²SCAN's missed by 12% and HISS's by 11%) and by up to 1.3 in ZnO, though changes over 0.2 eV within a host all had the right sign. Ten widths in GaN were within 11% on average, but their order was unreliable.", "cross_sections": "Missed badly. 30 of 44 got a value. The 16 that release under three times their relaxation energy were off by a median factor of 10, and by up to 10⁵. The other 14 were off by a median factor of about 6,000, and by up to 10¹⁰ or more, nearly all too low, as were all 7 at attractive centres.", "barriers": "Missed. The cross-sections' own had a value for only 11, which missed by 0.02 eV on average, or as much as their size. Of the 16 classical barriers on the curves, 8 were under 0.1 eV, and the rest were 0.12 to 2.3 eV. So a high barrier or a small cross-section here doesn't show that the real capture is slow."}, "known_error": "A random sample, of 69 levels of 25 defects, was repeated in HSE06 in a cell about twice as large, at one k-point. In gaps over 2 eV the levels moved by 0.3% of the gap on average, the relaxation energies by 1.5% of their mean and the barriers by 5% of theirs. In narrower gaps those were 1.3%, 7% and 27%, the last mostly in a few cases. Cross-sections typically moved under twofold, but at worst by over 10⁵ (in Ge). By the later, fuller set of those repeats, about one in nine distances between the minima, and one in seven Huang–Rhys factors, moved by 10% or more. Searching 26 crossings in all coordinates changed their barriers by about 20% of their mean, and lowered 5 by over 0.1 eV. In a small cell, VASP's HSE06 repeated 172 sums of the two relaxation energies to 0.3% of their mean in the wider gaps, and to 0.5% in the narrower. In one more it ended in another electronic state, and was 55% higher. A barrier that rests on an extended curve is rough. Searching 61 defects again, with three times the random moves, found a lower state at 7 of their 183 stable charges (4%).", "definitions": "Q is the mass-weighted distance along the straight line from the higher charge's minimum (x = 0) to the lower's (x = 1). A charge's relaxation energy is its energy at the other's structure above its own minimum. Its phonon energy is from the cell's curvature along Q about that minimum, and its Huang–Rhys factor counts the phonons in its relaxation. A barrier on the curves is the least classical energy at which the two states meet, with the carrier at its band's edge. Tunnelling or a crossing off the line can make a real activation energy far lower, and a repulsive centre's field adds to it. Marcus's is (released − λ)²/4λ, for the mean relaxation energy λ, where the two are within twofold. A capture is inverted if it releases more than the final charge's relaxation energy. Light's energies are vertical ones, between the level and that band's edge. They're given where they lie in the gap and both charges keep the carrier on the defect, and don't show that it glows. A width is at half height, for a Gaussian. It takes one vibration along the line for all those in the cell, and so is narrower than they would give wherever soft and stiff ones both take part. A cross-section is for direct capture by many phonons alone, into one final structure, and is the coefficient over √(3kT/m), with the density-of-states mass. It leaves out capture through excited or hydrogen-like states, other vibrations, Auger capture and light, so a real one can be far larger. The carrier is taken to be in its band, though many oxides trap holes by themselves. A host's atom between the sites, with an empty site beside it, has sometimes just swung aside by about 1 Å, with its bonds whole. A small v is a vacancy.", "notes_with_values_in_HSE06_unless_they_name_another_method": ["Some of these results are doubtful; see the notes after them."], "band_gap_eV": {"HSE06": 7.82, "DD-r²SCAN": 10.58, "HISS": 8.97, "r²SCAN": 6.61}, "level_above_valence_band_eV": {"HSE06": 2.59, "DD-r²SCAN": 4.44, "HISS": 3.35, "r²SCAN": 1.77}, "distance_between_the_minima_u½Å": {"HSE06": 2.43, "DD-r²SCAN": 2.51, "HISS": 2.51, "r²SCAN": 2.34}, "longest_move_of_an_atom_Å": {"HSE06": 0.27, "DD-r²SCAN": 0.28, "HISS": 0.28, "r²SCAN": 0.25}, "part_of_each_relaxation_energy_from_ions_beyond_the_cell_eV": 0.33, "states": [{"charge": 1, "net_spin_μB": 1, "structure_in_HSE06": "One Na lies between the sites, with 5 O at 2.16 to 2.52 Å and 1 N at 2.43 Å. One N lies on a 2-fold site of O, with 2 Si at 1.72 to 1.73 Å and 1 Na at 2.43 Å. Those two atoms are 2.43 Å apart.", "relaxation_energy_eV": {"HSE06": 1.33, "DD-r²SCAN": 1.44, "HISS": 1.42, "r²SCAN": 1.23}, "phonon_energy_meV": {"HSE06": 37, "DD-r²SCAN": 37, "HISS": 37, "r²SCAN": 37}, "Huang_Rhys_factor": {"HSE06": 30.0, "DD-r²SCAN": 33.0, "HISS": 32.0, "r²SCAN": 27.0}}, {"charge": 0, "net_spin_μB": 0, "structure_in_HSE06": "One Na lies between the sites, with 5 O at 2.19 to 2.54 Å, 1 N at 2.27 Å and 2 Si at 2.72 to 2.83 Å. One N lies on a 2-fold site of O, with 2 Si at 1.63 Å and 1 Na at 2.27 Å. Those two atoms are 2.27 Å apart.", "relaxation_energy_eV": {"HSE06": 1.4, "DD-r²SCAN": 1.48, "HISS": 1.47, "r²SCAN": 1.34}, "phonon_energy_meV": {"HSE06": 40, "DD-r²SCAN": 41, "HISS": 40, "r²SCAN": 41}, "Huang_Rhys_factor": {"HSE06": 29.0, "DD-r²SCAN": 31.0, "HISS": 31.0, "r²SCAN": 27.0}}], "electron_capture": {"reaction": "N_O–Na_i(+1) + e⁻ → N_O–Na_i(0)", "centre": "attractive", "energy_released_eV": {"HSE06": 5.23, "DD-r²SCAN": 6.14, "HISS": 5.62, "r²SCAN": 4.83}, "barrier_on_the_curves_eV": {"HSE06": "over 2.5", "DD-r²SCAN": "over 2.5", "HISS": "over 2.5"}, "Marcus's_barrier_eV": {"HSE06": "over 2.5", "DD-r²SCAN": "over 2.5", "HISS": "over 2.5", "r²SCAN": 2.45}, "emitted_light_eV": {"HSE06": 3.83, "DD-r²SCAN": 4.66, "HISS": 4.15, "r²SCAN": 3.49}, "its_width_at_0_K_eV": {"HSE06": 0.67, "DD-r²SCAN": 0.68, "HISS": 0.68, "r²SCAN": 0.67}, "absorbed_light_that_frees_the_carrier_eV": {"HSE06": 6.56, "DD-r²SCAN": 7.58, "HISS": 7.05, "r²SCAN": 6.06}, "doubts_on_the_cross_section": "In HSE06 the capture releases over three times its relaxation energy, where one vibration gives far too little, and other routes usually take over. An attractive centre often captures much faster through its hydrogen-like states.", "direct_multiphonon_cross_section_at_300_K_cm²": {"HSE06": "under 1e-24", "DD-r²SCAN": "under 1e-24", "HISS": "under 1e-24", "r²SCAN": "under 1e-24"}, "in_HSE06": {"coupling_eV_per_u½Å": 0.02, "coupling_taken_at": "N_O–Na_i(0)", "Sommerfeld_factor_at_300_K": 25.0}}, "hole_capture": {"reaction": "N_O–Na_i(0) + h⁺ → N_O–Na_i(+1)", "centre": "neutral", "energy_released_eV": {"HSE06": 2.59, "DD-r²SCAN": 4.44, "HISS": 3.35, "r²SCAN": 1.77}, "barrier_on_the_curves_eV": {"r²SCAN": 0.08}, "Marcus's_barrier_eV": {"HSE06": 0.28, "DD-r²SCAN": 1.53, "HISS": 0.63, "r²SCAN": 0.05}, "emitted_light_eV": {"HSE06": 1.27, "DD-r²SCAN": 3.0, "HISS": 1.93, "r²SCAN": 0.55}, "its_width_at_0_K_eV": {"HSE06": 0.65, "DD-r²SCAN": 0.68, "HISS": 0.68}, "absorbed_light_that_frees_the_carrier_eV": {"HSE06": 3.99, "DD-r²SCAN": 5.92, "HISS": 4.82, "r²SCAN": 3.11}, "direct_multiphonon_cross_section_at_300_K_cm²": {"HSE06": 2.7e-19, "DD-r²SCAN": "under 1e-24", "HISS": 5e-22, "r²SCAN": 3.6e-17}, "in_HSE06": {"coupling_eV_per_u½Å": 0.0027, "coupling_taken_at": "N_O–Na_i(+1)", "Sommerfeld_factor_at_300_K": 1.0, "coefficient_at_300_K_cm³_per_s": 1.5e-12, "cross_section_cm²": {"150 K": 1.8e-19, "450 K": 5.2e-19}, "its_activation_energy_near_300_K_eV": 0.03}}, "agreement_between_methods": {"the_level_lies": {"in the gap's lower half": "HSE06, DD-r²SCAN, HISS and r²SCAN"}, "the_lower_barrier_on_the_curves_is": {"the hole's": "HSE06, DD-r²SCAN, HISS and r²SCAN"}, "the_electron's_capture_is": {"inverted": "HSE06, DD-r²SCAN, HISS and r²SCAN"}, "the_hole's_capture_is": {"inverted": "HSE06, DD-r²SCAN, HISS and r²SCAN"}, "range_of_λ_among_the_hybrids_as_percent_of_its_mean": 7}, "atoms_in_HSE06": {"orbital_that_takes_the_carrier": "By Löwdin's projections at x = 0.5 and one k-point, which can make like atoms differ, it has 78% on N1 (mostly p), and 0% on the half of the atoms that is furthest from the defect.", "bonds_and_near_distances_that_change_most_Å_from_+1_to_0": ["Na1–N1 2.435 → 2.269", "O1–Na1 2.384 → 2.544", "Si2–N1 1.732 → 1.633", "Si1–N1 1.723 → 1.626", "O2–Na1 2.402 → 2.495", "O3–Na1 2.524 → 2.445"], "columns": "atom | place at x = 0, in Å from the defect's middle | move to x = 1, in Å | moments at x = 0 and 1, in μB | Bader charges likewise", "nearest_atoms": ["Na1 | -0.72 0.58 0.79 | 0.04 -0.08 -0.25 | 0.01 0.00 | 0.88 0.87", "N1 | 0.72 -0.58 -0.79 | 0.07 -0.07 0.04 | 0.76 0.00 | -1.63 -2.35", "Si1 | 1.91 0.54 -0.25 | 0.00 -0.11 -0.02 | 0.06 0.00 | 3.31 3.29", "Si2 | 0.69 -1.83 -1.99 | 0.00 0.06 0.07 | 0.06 0.00 | 3.31 3.30", "O1 | -0.38 2.22 2.49 | -0.01 -0.07 -0.04 | 0.00 0.00 | -1.68 -1.68", "O2 | -0.55 -1.37 2.17 | -0.02 0.03 0.04 | 0.00 0.00 | -1.68 -1.68", "O3 | -2.29 1.06 -1.13 | -0.06 0.01 -0.02 | 0.00 0.00 | -1.68 -1.68", "O4 | 2.75 -0.17 0.91 | 0.13 0.09 0.03 | 0.04 0.00 | -1.66 -1.68", "O5 | 0.18 -3.17 -1.30 | -0.09 -0.03 -0.12 | 0.02 0.00 | -1.67 -1.68"]}, "curves_in_HSE06": {"columns": "x | Q in u½Å | the cell's energy in eV above its own minimum, of N_O–Na_i(+1) | of N_O–Na_i(0). Brackets mark a point that the curve leaves out, as one charge's electrons are changing their state there or before it, and a dash one that wasn't obtained.", "points": ["-1.73 | -4.21 | 2.594 | 6.861", "-1.25 | -3.05 | 1.392 | 4.867", "-0.81 | -1.97 | 0.591 | 3.253", "-0.38 | -0.93 | 0.134 | 1.967", "0.00 | 0.00 | 0.000 | 1.067", "0.25 | 0.61 | 0.060 | 0.613", "0.50 | 1.22 | 0.243 | 0.278", "0.75 | 1.82 | 0.554 | 0.071", "1.00 | 2.43 | 0.997 | 0.000", "1.35 | 3.29 | 1.846 | 0.148", "1.71 | 4.15 | 2.929 | 0.609", "2.06 | 5.02 | (4.131) | 1.408", "2.43 | 5.91 | – | 2.607"]}, "host_crystal": {"primitive_cell_Å": ["4.9192 0.0000 0.0000", "-2.4596 4.2602 0.0000", "0.0000 0.0000 5.4160"], "supercell_matrix": [[-2, 1, 0], [-2, -3, 0], [2, 1, 2]], "nearest_image_Å": 13, "means_over_directions_in_r²SCAN": {"optical_permittivity": 2.4, "static_permittivity": 4.5, "mean_longitudinal_optical_phonon_meV": 124}, "masses_of_one_band_and_valley_in_HSE06": {"electron": {"density_of_states": 0.49, "harmonic_mean": 0.49}, "hole": {"density_of_states": 4.2, "harmonic_mean": 3.0}}}, "notes_on_the_results": {"notes_with_values_in_HSE06_unless_they_name_another_method": ["This N_O–Na_i(0) lies 0.03 eV above the lowest that was found at that charge. The level between the two charges' lowest states is at 2.56 eV from the valence band's edge.", "A level that involves a strongly relaxed state can depend on the cell. "]}, "run_times": ["HSE06 relaxation and search for lower electronic states in our DFT code, 3 runs (145 atoms): 18 to 33 s each on one H100.", "HSE06 in our DFT code: both charges' relaxations, the points of both curves, and the searches for lower electronic states (145 atoms): 123 s on one H100.", "HSE06 relaxation of the perfect supercell, and band edges in the primitive cell, in our DFT code (144 atoms): 15 s on one H200.", "HSE06 electron–phonon couplings with the band edges in our DFT code (145 atoms): 121 s on one H100.", "DD-r²SCAN in our DFT code: both charges' relaxations, the points of both curves, and the searches for lower electronic states (145 atoms): 202 s on one H100.", "DD-r²SCAN relaxation of the perfect supercell, and band edges in the primitive cell, in our DFT code (144 atoms): 14 s on one H200.", "HISS in our DFT code: both charges' relaxations, the points of both curves, and the searches for lower electronic states (145 atoms): 204 s on one H100.", "HISS relaxation of the perfect supercell, and band edges in the primitive cell, in our DFT code (144 atoms): 24 s on one H200.", "r²SCAN in our DFT code: both charges' relaxations, the points of both curves, and the searches for lower electronic states (145 atoms): 662 s on 32 vCPUs (AMD EPYC 9755).", "r²SCAN relaxation of the perfect supercell, and band edges in the primitive cell, in our DFT code (144 atoms): 10 s on 32 vCPUs (AMD EPYC)."]}